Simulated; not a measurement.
{"formula": "Sc3InN", "space_group": "Pm-3m", "property": "lattice thermal conductivity", "of": {"temperature_K": 600}, "method": {"name": "the phonons' Boltzmann equation with three-phonon, four-phonon and isotope scattering but none by electrons, and wave-like tunnelling between branches, on forces from r²SCAN", "program": "The DFT code, phono3py 4.13 and FourPhonon 1.3, with our own scripts for the force constants", "known_error": "In our test on six metals, against the lattice's part in published calculations that have the electrons' scattering, three came within 15% and three were about 2 to 4 times too high, and four carbides and nitrides that we checked for their high values were 4 to 9 times too high."}, "notes": ["The conductivity is a mean over directions, for the perfect lattice as it is at 0 K, whether or not that survives to this temperature.", "The force constants were fitted to the forces in 74 randomly displaced supercells, without the long-range forces of Born charges, which need a gap.", "In r²SCAN the crystal has no gap, or one of under 0.1 eV. Heat that electrons carry, which is most of a good metal's, is left out, and so is their scattering of phonons. In our test, InAs, InSb and black phosphorus, whose calculated gaps are under 0.1 eV, came within 13% of their measured conductivities. Cu, TiC and θ-TaN came within 15% of the lattice's part in published calculations that have that scattering, but W was 4 times as high. Al was about 2 to 3.5 times as high as published even without it.", "The strongest bonds set the cubic forces' share, which says little of a loosely held atom.", "The carriers' medians are weighted by the heat that each mode carries, and that of the free path needn't be the product of the other two. These medians follow whichever modes still carry the heat, so more scattering can raise them.", "Branches are counted from the lowest at each wavevector.", "The phonons' mesh has 2,197 wavevectors, and a listed mode's share of the heat is that of all its equivalent wavevectors together. The modes nearest Γ also stand for the longer waves that the mesh misses, so their shares, and those of the lowest frequencies, depend on the mesh.", "Tunnelling between branches is in the conductivity, and is left out of the shares of the heat and of the medians. Tunnelling isn't calculated again for any figure in grains, with one isotope or without four-phonon scattering.", "The grains' walls are taken to scatter every phonon.", "The heat capacity and the diffusivity too are the vibrations' alone.", "The supercells' electrons are smeared by 0.2 eV, which weakens any anomaly that comes from the Fermi surface.", "Wavevectors q are in the reciprocal axes of the conventional cell."], "values": {"conductivity_W_per_m_K": 7.5, "isotopically_pure_conductivity_W_per_m_K": 7.5, "conductivity_in_100_nm_grains_W_per_m_K": 5.5, "lattice_thermal_diffusivity_mm2_per_s": 3.3, "isochoric_heat_capacity_MJ_per_m3_K": 2.26, "heat_carriers": {"median_free_path_nm": 14, "median_speed_km_per_s": 2.6, "median_lifetime_ps": 5.9, "percent_of_heat_capacity_that_carries_half_the_heat": 2.8}, "frequency_below_which_heat_is_carried_cm-1": {"50%": 96, "90%": 212}, "percent_of_heat_by_frequency_cm-1": {"0 to 25": 6, "25 to 50": 16, "50 to 75": 16, "75 to 100": 14, "100 to 125": 10, "125 to 150": 3, "150 to 175": 9, "175 to 200": 13, "200 to 225": 5, "225 to 250": 3, "over 250": 5}, "percent_of_heat_by_branch": {"1": 20, "2": 20, "3": 21, "4": 5, "5": 6, "6": 11, "7 to 15": 16}, "modes_that_carry_the_most_heat": [{"branch": 3, "at": "q = (1/13, 0, 0)", "equivalent_wavevectors": 6, "frequency_cm-1": 38, "speed_km_per_s": 6.3, "lifetime_ps": 47, "percent_of_heat": 6.0}, {"branch": 3, "at": "q = (1/13, 1/13, 0)", "equivalent_wavevectors": 12, "frequency_cm-1": 54, "speed_km_per_s": 6.2, "lifetime_ps": 19, "percent_of_heat": 4.0}, {"branch": 1, "at": "q = (1/13, 0, 0)", "equivalent_wavevectors": 6, "frequency_cm-1": 24, "speed_km_per_s": 4.2, "lifetime_ps": 55, "percent_of_heat": 3.1}, {"branch": 2, "at": "q = (1/13, 0, 0)", "equivalent_wavevectors": 6, "frequency_cm-1": 24, "speed_km_per_s": 4.2, "lifetime_ps": 55, "percent_of_heat": 3.1}, {"branch": 1, "at": "q = (1/13, 1/13, 0)", "equivalent_wavevectors": 12, "frequency_cm-1": 33, "speed_km_per_s": 3.8, "lifetime_ps": 36, "percent_of_heat": 2.9}, {"branch": 2, "at": "q = (1/13, 1/13, 0)", "equivalent_wavevectors": 12, "frequency_cm-1": 34, "speed_km_per_s": 4.1, "lifetime_ps": 31, "percent_of_heat": 2.8}, {"branch": 3, "at": "q = (2/13, 1/13, 0)", "equivalent_wavevectors": 24, "frequency_cm-1": 80, "speed_km_per_s": 5.1, "lifetime_ps": 11, "percent_of_heat": 2.5}, {"branch": 3, "at": "q = (2/13, 1/13, 1/13)", "equivalent_wavevectors": 24, "frequency_cm-1": 87, "speed_km_per_s": 4.8, "lifetime_ps": 9.5, "percent_of_heat": 1.8}], "heat_capacity_weighted_anharmonic_linewidth_percent_of_frequency": 1.5, "cubic_forces_at_classical_thermal_displacements_percent_of_harmonic": 16, "four_phonon_percent_of_heat_carrying_phonons_scattering": 13, "tunnelling_percent_of_conductivity": 2}, "structure": {"cell": {"a": 4.455}, "sites": [["Sc", "3c", 0, 0.5, 0.5], ["In", "1a", 0, 0, 0], ["N", "1b", 0.5, 0.5, 0.5]], "relaxed_in": "r²SCAN", "starting_structure": "a measured one from the Crystallography Open Database"}, "ground_state": {"method": "r²SCAN", "program": "dft", "energy_above_hull_meV_per_atom": 0, "magnetic_order": "none"}, "notes_on_the_results": {"notes": ["The conductivity would be 19% higher without four-phonon scattering, and 1% higher in the relaxation-time approximation.", "Our own correction for the longest sound waves, which phono3py's mesh samples poorly, gives 10% of the conductivity.", "A separate calculation of its harmonic spectrum, by frozen waves, found no imaginary mode at its own wavevectors."]}, "run_times": {"this_property": ["Drawing of randomly displaced supercells: 1 s on 4 vCPUs (AMD EPYC).", "r²SCAN single point, 78 runs: from 6 s (20 atoms, 48 k-points) to 70 s (30 atoms, 100 k-points) on 16 vCPUs, summing to 22 min.", "phono3py and FourPhonon, phonon Boltzmann transport with three-phonon scattering and randomly sampled four-phonon processes, after a fit of force constants to given forces (5 atoms, 2,197 three-phonon q-points): 89 s on 16 vCPUs (AMD EPYC).", "Together these used 6.3 vCPU-hours."]}}